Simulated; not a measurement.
{"title": "Selective deposition: binding and first reactions of H₂ [hydrogen] on bare NiSi(010), in the setting Pnma, whose b is the shortest axis", "notation": "A star marks what is bound to the surface.", "series": [{"series": "Selective deposition: H₂ [hydrogen] on each surface", "what_changes": "the surface"}, {"series": "Selective deposition: each co-reactant on bare NiSi(010), in the setting Pnma, whose b is the shortest axis", "what_changes": "the co-reactant"}], "method": {"slab": "The slab was cut from the bulk crystal, with 5 atomic layers. The lowest 2 are held at the bulk's places. For this record DFT relaxed all but the 32 held atoms of the slab's 80 (Ni₄₀Si₄₀), in a periodic cell of 10.18 by 11.09 Å at 90° (1.13 nm²) that is 22.5 Å high.", "dft": "Plane-wave PAW DFT, with a cutoff of 510 eV (around which the plane waves fade out), a 3×3 mesh of k-points shifted from Γ by 0.5 and 0.5 of a step, Gaussian smearing of 0.2 eV and a dipole correction. Each gas is one molecule in a box, at the same cutoff. Structures were converged on r²SCAN+rVV10's own forces, to 0.03 eV/Å unless a doubt says otherwise, by our optimiser, in which a learned potential only chooses the next point. Each energy is then a single point with a search for lower electronic states, magnetic ones included. The values in optB88-vdW, rev-vdW-DF2 and RPBE are such single points on r²SCAN+rVV10's structures, and not those methods' own minima or saddles. RPBE has no dispersion term, so can put a state that dispersion binds, as it does a large adsorbed molecule, far too high.", "search_for_poses": "Poses of the whole molecule were proposed by the learned potential PET-MAD-S 1.6.0 and another learned potential, from 208 starts and by brief heating. DFT relaxed 6 of the lowest. The bound state is the lowest that stayed whole, of those and of the reactions' own starts, and a lower one may exist.", "search_for_reactions": "The sorts of reaction were chosen by rule, from the molecule's groups and the face's sites. Each was searched with the potential PET-MAD (PET-MAD-S 1.6, learned from r²SCAN without spin), with D3(BJ) added, from many docked starts at a few sites of each kind and from the lowest poses, by climbing from half-made bonds and by driving them. DFT followed the likeliest paths of the likeliest sorts, going by their tops and by how firmly their products are held. A product is its own path's, and a lower one may lie at another site. A saddle has a negative curvature in DFT, and was followed down on both sides. No barrier was searched for between the gas, the bound state and a path's own start. A lower path, or another reaction altogether, may exist.", "warnings": "The optimiser's points go through the program's interface for dynamics, which can warn of a trajectory's energy whenever the search jumps to an unrelated structure. A real change of electronic state at a given structure shows against its single point, and is then listed as a doubt.", "states": "All of these are r²SCAN+rVV10's, unless a key names another method. An atom's number is its place in the cell, and a bonded neighbour is any atom within about 1.3 times the sum of the covalent radii, which at a saddle can be a mere contact. Energies count from the surface before the step, with any arriving gas far away. An imaginary wavenumber is from DFT's curvature along a direction that the optimiser's model gave, so its size is a lower limit. Where a molecule has no bound empty level, its LUMO is a state of its box. A d band's centre is taken from 10 eV below the Fermi level to 5 eV above. The dipole is the whole cell's, and is positive where its positive end is on top. Lists of vibrations hold the other atoms still, and so can give a smaller imaginary one. Positions are those of the molecule and the atoms that hold it, with the vacuum along +z."}, "known_errors": ["This method's transition states missed our check against measurements: r²SCAN+rVV10 put 18 of 19, mostly of small molecules on silicon and metals, lower against the gas than experiments do, and was off by 0.38 eV on average (76% of their mean size, or 3.7 decades in a rate at 250 °C), and rev-vdW-DF2 by 0.30 eV (59%). A second check judged r²SCAN+rVV10's mean errors by pass marks that we fixed beforehand. Its measurements are mostly of small molecules, and its desorptions mostly of weakly bound ones, near 200 K. The 55 free-energy barriers to desorption from metals were 22% off, mostly too high, which passes, but is no better than guessing one value for all (rev-vdW-DF2 was 30% off, mostly too low, and misses). Without Au and Ag r²SCAN+rVV10's error is 32%, which would miss. The 31 on bare oxides and graphite were 18% off, which passes (rev-vdW-DF2 was 29% off, and misses). The 20 prefactors of desorption were 1.5 decades off, mostly too high, which only just passes, but is no better than guessing one value for all. The 16 free-energy barriers to a first reaction on metals were 26% off, mostly too low, which misses (rev-vdW-DF2 was 26% off, mostly too low, and misses). The 14 free-energy barriers to a layer's decomposition on metals were 51% off, mostly too high, which misses, and is no better than guessing one value for all (rev-vdW-DF2 was 50% off, and misses). The worst was four times too high, in a perfect layer that left its fragments no free site, and 3 more layers gave no value. The 10 chances that a precursor reacts at a collision were 4.2 decades off, too high in 8, which misses, and is no better than guessing one value for all (rev-vdW-DF2 was 4.0 decades off, too high in 8, and misses). About half of those references are our estimates from the dose that saturates a face, whereas the calculation is for its best site. The 12 chances that H₂ or CH₄ reacts at a collision with a metal were 1.6 decades off, too high in 12, which passes (rev-vdW-DF2 was 1.0 decades off, too high in 10, and passes). The 43 full layers' densities were 27% off, which misses. On metals the outcome was right for 42 of 43 molecules that react on heating, and 18 of 27 that leave whole, which misses. Another 5 of its slowest cases hadn't ended. No rate was checked for a precursor of Mo, Ru or Hf, on a native oxide, or for any precursor on a layer.", "In r²SCAN+rVV10, 39 bound states moved by 0.02 eV on average (1% of the binding), and by 0.2 eV at most. The tops of 34 fastest reactions moved by 0.11 eV (11% of the barrier): four were lower by 0.1 to 0.5 eV, and three were higher, the worst by 0.8 and 1.2 eV. Once a slower reaction's top fell by 0.5 eV, which made it the fastest. Both searches share their potentials and their rules for sites, so they can miss the same path.", "Outside the rates, energies are electronic ones, extrapolated to no smearing, with no zero-point, thermal or entropy terms and no spin–orbit coupling. They hold for this slab and coverage, and the slab's size wasn't varied for this case.", "The face is one ideal slab, without steps, defects or impurities other than any that its description names, and it carries one such molecule in each cell.", "These are calculated steps on ideal slabs, and no forecast of whether or where a film grows, even where the methods agree. A rule that we built on such steps called 22 of 50 published cases of selective deposition rightly (44%), where always saying “no selectivity” gets 25.", "The NiSi(010) slab isn't in its lowest form. The values here count from the slab as it was prepared, unless they say otherwise. We didn't test whether a state has taken a lower form."], "binding": {"value": {"quantity": "adsorption energy, which is negative where it binds. With its sign turned it's the barrier to desorption, if none lies in the way of adsorption", "eV": {"r²SCAN+rVV10": -0.33, "optB88-vdW": -0.1, "rev-vdW-DF2": -0.17, "RPBE": 0.02}, "agreement": "The slab's 3 methods with dispersion agree on the sign, and span 0.23 eV, or 70% of r²SCAN+rVV10's value."}, "relaxed_poses_above_the_lowest_in_r²SCAN+rVV10_eV": "0.00, 0.00, 0.00, 0.27, 0.28, 0.31. These are the relaxations' own energies, before any search for a lower magnetic state.", "held_by": "no bond or hydrogen bond, going by distances", "shortest_distances_Å": {"its H to the face's Ni": 1.68}, "its_most_stretched_bond": "H–H, by 10%", "states": {"the surface alone": {"bonded_neighbours_Å": {"Ni69": "Si59 2.19, Si75 2.22, Si61 2.25, Si78 2.33"}, "bader_charges_e": {"Ni69": -0.53}, "work_function_eV": 4.78, "d_band_centres_from_the_fermi_level_eV": {"Ni69": -2.07}, "dipole_e_Å": 0.1}, "the free molecule": {"bonded_neighbours_Å": {"H81": "H82 0.74", "H82": "H81 0.74"}, "bader_charges_e": {"H81": 0.0, "H82": 0.0}, "homo_lumo_gap_eV": {"r²SCAN+rVV10": 10.91}}, "the bound molecule": {"bonded_neighbours_Å": {"Ni69": "H82 1.68, H81 1.69, Si75 2.26, Si59 2.26, Si61 2.34, Si78 2.37", "H81": "H82 0.82, Ni69 1.69", "H82": "H81 0.82, Ni69 1.68"}, "bader_charges_e": {"Ni69": -0.33, "H81": -0.02, "H82": -0.01, "sum over the atoms from the gas": -0.03}, "work_function_eV": 4.56, "dipole_e_Å": 0.24}}, "vibrations": {"method": "r²SCAN+rVV10, harmonic, with imaginary wavenumbers written as negative", "moving_atoms": "H2", "zero_point_energy_less_the_reactants_eV": 0.13, "wavenumbers_per_cm": [3300, 1391, 813, 404, 296, 272]}, "positions_Å": "Si59 5.91 5.15 10.96; Si61 3.58 3.35 11.21; Ni69 4.99 4.28 12.83; Si75 6.67 2.81 12.52; Si78 4.22 6.51 12.54; H81 5.00 3.80 14.45; H82 4.23 4.01 14.31"}, "reactions": [{"sort": "scission of its H–H bond", "equation": "H₂ → H* + H*", "reacting_bonds": {"where_the_path's_search_began": "with the molecule's H brought to a Ni atom bonded to three Ni and four Si, and its H to a Ni atom bonded to three Ni and five Si", "bonds_to_break": ["H82–H81"], "pairs_that_the_search_drew_together": ["H81–Ni69", "H82–Ni65"]}, "outcome": "One saddle was found on the path. DFT relaxed another start to a lower form of the product than the path's end, and that gives the reaction energy. No way to it was joined.", "values": [{"quantity": "barrier, from the bound molecule to the highest saddle", "eV": {"r²SCAN+rVV10": 0.45, "optB88-vdW": 0.44, "rev-vdW-DF2": 0.42, "RPBE": 0.47}, "agreement": "The slab's 3 methods with dispersion span 0.03 eV, or 7% of r²SCAN+rVV10's value."}, {"quantity": "energy of the highest saddle, from the reactants apart", "eV": {"r²SCAN+rVV10": 0.12, "optB88-vdW": 0.34, "rev-vdW-DF2": 0.24, "RPBE": 0.49}, "agreement": "The slab's 3 methods with dispersion agree on the sign, and span 0.22 eV, or 183% of r²SCAN+rVV10's value. RPBE, without dispersion, has the same sign as r²SCAN+rVV10."}, {"quantity": "reaction energy with all the products on the surface, from the reactants apart", "eV": {"r²SCAN+rVV10": -1.33, "optB88-vdW": -1.06, "rev-vdW-DF2": -1.05, "RPBE": -0.88}, "agreement": "The slab's 3 methods with dispersion agree on the sign, and span 0.28 eV, or 21% of r²SCAN+rVV10's value. RPBE, without dispersion, has the same sign as r²SCAN+rVV10."}], "states": [{"state": "the path's start", "is": "a minimum", "energy_eV": -0.33, "lengths_Å": {"H82–H81": 0.82, "H81–Ni69": 1.69, "H82–Ni65": 2.71}, "bonded_neighbours_Å": {"Ni65": "Si57 2.26, Si61 2.33, Si73 2.34, Si78 2.34, Si74 2.61", "Ni69": "H82 1.69, H81 1.69, Si75 2.26, Si59 2.26, Si61 2.34, Si78 2.37", "H81": "H82 0.82, Ni69 1.69", "H82": "H81 0.82, Ni69 1.69"}, "bader_charges_e": {"Ni65": -0.29, "Ni69": -0.32, "H81": -0.02, "H82": -0.01, "sum over the atoms from the gas": -0.02}, "work_function_eV": 4.56, "dipole_e_Å": 0.24, "other_bonds_since_the_reactants": "Ni69–H82 formed"}, {"state": "the saddle", "is": "a saddle", "energy_eV": 0.12, "lengths_Å": {"H82–H81": 1.44, "H81–Ni69": 1.5, "H82–Ni65": 1.84}, "imaginary_wavenumber_per_cm": 789, "bonded_neighbours_Å": {"Ni65": "Si57 2.32, Si61 2.33, Si73 2.34, Si78 2.37, Si74 2.75", "Ni69": "H81 1.50, H82 1.54, Si75 2.23, Si59 2.30, Si78 2.36, Si61 2.41", "H81": "Ni69 1.50", "H82": "Ni69 1.54"}, "bader_charges_e": {"Ni65": -0.2, "Ni69": -0.31, "H81": -0.13, "H82": -0.1, "sum over the atoms from the gas": -0.23}, "work_function_eV": 4.77, "dipole_e_Å": 0.12}, {"state": "the path's end", "is": "a minimum", "energy_eV": -0.15, "lengths_Å": {"H82–H81": 2.4, "H81–Ni69": 1.71, "H82–Ni65": 1.63}, "bonded_neighbours_Å": {"Ni65": "H82 1.63, Si61 2.33, Si73 2.33, Si57 2.34, Si78 2.39, Si74 2.79", "Ni69": "H82 1.61, H81 1.71, Si75 2.23, Si59 2.32, Si78 2.32, Si61 2.44", "H81": "Si75 1.64, Ni69 1.71", "H82": "Ni69 1.61, Ni65 1.63"}, "bader_charges_e": {"Ni65": -0.17, "Ni69": -0.23, "H81": -0.54, "H82": -0.22, "sum over the atoms from the gas": -0.76}, "work_function_eV": 4.76, "dipole_e_Å": 0.12, "other_bonds_since_the_reactants": "Ni69–H82 and Si75–H81 formed"}, {"state": "the products together on the surface", "bonded_neighbours_Å": {"Ni65": "Si57 2.26, Si78 2.32, Si61 2.34, Si73 2.34, Si74 2.63", "Ni69": "Si59 2.19, Si61 2.24, Si75 2.28, Si78 2.34", "H81": "Si75 1.50", "H82": "Si79 1.50"}, "bader_charges_e": {"Ni65": -0.3, "Ni69": -0.5, "H81": -0.67, "H82": -0.67}, "work_function_eV": 4.81, "dipole_e_Å": 0.09}], "vibrations_at_its_top": {"method": "r²SCAN+rVV10, harmonic, with imaginary wavenumbers written as negative", "moving_atoms": "H2", "zero_point_energy_less_the_reactants_eV": 0.03, "wavenumbers_per_cm": [1857, 1614, 547, 510, 347, -786]}, "positions_Å": {"the saddle": "Si57 0.90 5.15 10.95; Si59 5.91 5.16 10.95; Si61 3.56 3.34 11.15; Ni65 2.54 4.88 12.57; Ni69 4.96 4.30 12.86; Si73 1.58 2.74 12.56; Si74 1.71 7.50 12.61; Si75 6.59 2.81 12.59; Si78 4.24 6.53 12.53; H81 4.98 3.52 14.14; H82 3.73 4.13 13.76", "the products together on the surface": "Si57 0.87 5.17 10.89; Si59 5.97 5.16 10.89; Si61 3.53 3.30 11.17; Ni65 2.49 4.94 12.46; Ni69 5.00 4.20 12.60; Si73 1.57 2.80 12.54; Si74 1.72 7.46 12.53; Si75 6.69 2.68 12.79; Si78 4.28 6.42 12.55; Si79 9.22 0.07 12.76; H81 7.07 2.15 14.13; H82 -0.59 0.63 14.09"}}], "rates": {"about": "Rates are by transition-state theory, from each named method's energies on r²SCAN+rVV10's structures, with a value for each temperature. The spread is the range of the methods' logarithms. rev-vdW-DF2 and optB88-vdW are close kin, so their agreement shows little. Gases are ideal, with their translation, rigid rotation, symmetry number and spin. Calculated vibrations are r²SCAN+rVV10's harmonic ones, of the whole molecule and of the surface's light atoms that it engages. A small imaginary one counts as real, and any under 50 cm⁻¹ is raised to that. Every site is taken to cover 0.2 nm², to match the calculated one, to ignore its neighbours and to trap each molecule that strikes it while it's empty. Desorption follows from that by detailed balance. “At once” marks a constant over kT/h, about 10¹³ s⁻¹, where this theory fails and no spread is given. A reaction's rate is how fast an unreacted site is converted for good, if that were its only reaction. A product can fall back until its by-product leaves, or until a further step uses it up, which is assumed to take a second. Only the time that a site spends unreacted is counted, so a rate can exceed that step's. An H atom that splits off an arriving molecule on a metal is assumed not to return. The rate includes the wait for a molecule, so it can't exceed the collisions, and methods that all reach that limit may still differ on the barrier. Tunnelling, other conformers and a weakly bound molecule's free gliding are left out, so the spread isn't the whole error. These are single steps on an ideal face, and not rates of growth.", "celsius": [150, 250, 350, 450], "gas_pressure_Pa": 10, "log10_collisions_with_a_site_per_second": [5.3, 5.2, 5.2, 5.1], "the_whole_molecule": {"vibrations": "calculated", "entropy_of_adsorption_J_per_mol_K_at_250_C_and_1_bar": -114, "desorption": {"log10_prefactor_per_second_at_250_C": 14.9, "arrhenius_activation_energy_eV_at_250_C": {"r²SCAN+rVV10": 0.24}, "log10_rate_constant_per_second": {"r²SCAN+rVV10": [12.1, 12.7, 13.0, "at once"], "rev-vdW-DF2": ["at once", "at once", "at once", "at once"], "optB88-vdW": ["at once", "at once", "at once", "at once"]}}, "log10_share_of_sites_taken_if_it_did_not_react": {"r²SCAN+rVV10": [-6.9, -7.4, -7.8, -8.1], "rev-vdW-DF2": [-8.7, -8.9, -9.1, -9.2], "optB88-vdW": [-9.5, -9.6, -9.6, -9.7], "spread": [2.6, 2.2, 1.8, 1.6]}}, "reactions": [{"equation": "H₂ → H* + H*", "note": "By r²SCAN+rVV10 at 350 °C its H could return within a second, so its rate holds only if that H is carried off.", "vibrations": "calculated", "over_its_transition_state_from_the_bound_molecule": {"log10_prefactor_per_second_at_250_C": 12.9, "arrhenius_activation_energy_eV_at_250_C": {"r²SCAN+rVV10": 0.36, "rev-vdW-DF2": 0.33, "optB88-vdW": 0.36}, "log10_rate_constant_per_second": {"r²SCAN+rVV10": [8.6, 9.4, 9.9, 10.4], "rev-vdW-DF2": [8.9, 9.7, 10.2, 10.6], "optB88-vdW": [8.6, 9.4, 10.0, 10.4], "spread": [0.3, 0.3, 0.3, 0.2]}}, "log10_reverse_rate_constant_per_second": {"r²SCAN+rVV10": [-3.0, 0.2, 2.3, 3.9], "rev-vdW-DF2": [-1.1, 1.7, 3.6, 5.0], "optB88-vdW": [-2.4, 0.6, 2.7, 4.2], "spread": [1.9, 1.5, 1.3, 1.1]}, "log10_chance_that_a_colliding_molecule_reacts_before_it_leaves": {"r²SCAN+rVV10": [-3.6, -3.3, -3.1, -2.9], "rev-vdW-DF2": [-5.0, -4.5, -4.1, -3.8], "optB88-vdW": [-6.2, -5.4, -4.8, -4.4], "spread": [2.6, 2.1, 1.7, 1.5]}, "log10_rate_per_site_per_second": {"r²SCAN+rVV10": [1.7, 1.9, 2.1, 2.2], "rev-vdW-DF2": [0.2, 0.7, 1.1, 1.4], "optB88-vdW": [-0.9, -0.2, 0.3, 0.7], "spread": [2.6, 2.1, 1.8, 1.5]}}]}, "notes_on_the_results": {"doubts": ["This five-layer slab takes a (1×2) distortion of up to 0.5 Å, which is calculated and not a measured one, and an adsorbate can change it."]}, "run_times": ["placing of the adsorbate's starts, by geometry alone: 2 s on 4 vCPUs (Intel Xeon).", "relaxations with a learned potential, and not DFT, 2 runs (82 atoms): 2 to 13 s each on one shared H100.", "anneals by molecular dynamics, and relaxations with a learned potential, and not DFT, 2 runs (82 atoms): 13 to 45 s each on one shared H100.", "search for poses with the learned potential PET-MAD-S 1.6.0 and D3 (82 atoms): 534 s on 16 vCPUs (Intel Xeon).", "r²SCAN+rVV10 relaxation, with the learned potential PET-MAD choosing the steps, 9 runs (80 to 82 atoms): 78 to 491 s each on 16 vCPUs (AMD EPYC, Intel Xeon).", "r²SCAN+rVV10 single point, with a search for lower electronic states, 7 runs (80 to 82 atoms): 282 to 1,200 s each on 16 vCPUs (AMD EPYC, Intel Xeon).", "r²SCAN+rVV10 relaxation of a molecule in the DFT code, with the learned potential PET-MAD choosing the steps (2 atoms): 15 s on 8 vCPUs (AMD EPYC).", "r²SCAN+rVV10 single point of a molecule in the DFT code, with a search for lower electronic states (2 atoms): 15 s on 8 vCPUs (AMD EPYC).", "search for the step's paths with the learned potential PET-MAD and D3(BJ) (82 atoms): 1,472 s on 16 vCPUs (Intel Xeon).", "r²SCAN+rVV10 search for saddles and their ends in the DFT code, with the learned potential PET-MAD choosing the steps (82 atoms): 762 s on 32 vCPUs (AMD EPYC).", "rev-vdW-DF2 single point of a molecule in the DFT code, with a search for lower electronic states (2 atoms): 9 s on 8 vCPUs (AMD EPYC).", "optB88-vdW single point of a molecule in the DFT code, with a search for lower electronic states (2 atoms): 10 s on 8 vCPUs (AMD EPYC).", "RPBE single point of a molecule in the DFT code, with a search for lower electronic states (2 atoms): 5 s on 8 vCPUs (AMD EPYC).", "rev-vdW-DF2 single point, with a search for lower electronic states, 3 runs (80 to 82 atoms): 186 to 605 s each on 16 vCPUs (AMD EPYC, Intel Xeon).", "optB88-vdW single point, with a search for lower electronic states, 3 runs (80 to 82 atoms): 188 to 383 s each on 16 vCPUs (AMD EPYC, Intel Xeon).", "RPBE single point, with a search for lower electronic states, 3 runs (80 to 82 atoms): 177 to 391 s each on 16 vCPUs (AMD EPYC, Intel Xeon).", "rev-vdW-DF2 single points on 3 structures in the DFT code, with a search for lower electronic states (82 atoms): 537 s on 16 vCPUs (AMD EPYC).", "optB88-vdW single points on 3 structures in the DFT code, with a search for lower electronic states (82 atoms): 800 s on 16 vCPUs (AMD EPYC).", "RPBE single points on 3 structures in the DFT code, with a search for lower electronic states (82 atoms): 2,318 s on 16 vCPUs (Intel Xeon).", "r²SCAN+rVV10 force constants by finite differences in the DFT code, 6 runs (80 to 82 atoms): 156 to 633 s each on 16 vCPUs (AMD EPYC).", "r²SCAN+rVV10 force constants by finite differences in the DFT code (2 atoms): 29 s on 8 vCPUs (AMD EPYC)."]}